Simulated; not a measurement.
{"formula": "CuAlW2O8", "space_group": "P2/c", "property": "effective masses", "method": {"name": "r²SCAN without spin–orbit coupling or phonons, as the bare bands' conductivity masses, averaged over each edge's carriers at 300 K", "program": "The DFT code and BoltzTraP2 26.3.1"}, "notes": ["A carrier's mass is the harmonic mean over directions.", "The distance to the next band is the least at one k-point, among the states within 0.1 eV of the edge.", "Coordinates of k are in the reciprocal axes of the conventional cell.", "The remaining notes are on the crystal's structure and ground state.", "r²SCAN binds monovalent Cu in oxides too weakly against divalent Cu and the metal, by about 0.1 eV for each Cu atom in our test against measurement. So it makes Cu₂O unstable against CuO and Cu, though the real one is stable.", "r²SCAN puts Cu's and Ag's filled d levels too high, so such a compound's gap is typically 0.8 to 1.5 eV too narrow, and can close."], "caution": "Some of these results are doubtful; see the notes after them.", "values": {"electron_mass_mₑ": 2.4, "electron_masses_by_direction_mₑ": {"along b": 1.5, "at 22° from the normal to the bc plane": 2.9, "at 3° from [10−1]": 4.6}, "electron_density_of_states_mass_mₑ": 2.5, "effective_density_of_conduction_states_at_300_K_per_cm3": 9.8e+19, "conduction_bottom_at": "zone-boundary point k = (0, 0.5, 0)", "distance_to_the_next_conduction_band_eV": 0.1, "hole_mass_mₑ": 1.7, "hole_masses_by_direction_mₑ": {"at 22° from [101]": 1.1, "along b": 1.5, "at 20° from [10−1]": 4.7}, "hole_density_of_states_mass_mₑ": 2.9, "effective_density_of_valence_states_at_300_K_per_cm3": 1.2e+20, "valence_top_at": "near k = (0.28, 0, −0.5)", "distance_to_the_next_valence_band_eV": 0.29}, "structure": {"cell": {"a": 4.919, "b": 5.613, "c": 10.245, "beta": 118.39}, "sites": [["Cu", "2e", 0, 0.1536, 0.25], ["Al", "2f", 0.5, 0.8307, 0.25], ["W", "4g", 0.2629, 0.3211, 0.006], ["O", "4g", 0.1929, 0.3865, 0.6111], ["O", "4g", 0.2469, 0.0948, 0.1272], ["O", "4g", 0.2894, 0.1475, 0.8626], ["O", "4g", 0.3213, 0.3861, 0.3845]], "relaxed_in": "r²SCAN", "starting_structure": "a calculated one from the Materials Project"}, "ground_state": {"method": "r²SCAN", "program": "dft", "energy_above_hull_meV_per_atom": 37, "magnetic_order": "none"}, "notes_on_the_results": {"notes": ["The gap of these bands, 0.89 eV, is well under HSE06's with spin–orbit coupling, 1.68, so their edges may be other states than the real ones, or have other shapes."], "on_the_method": {"known_error": "These bands' gap is far from HSE06's, which our tests don't cover, and a light band's mass can then be off by a factor of two or more."}}, "run_times": {"this_property": ["r²SCAN single point with band energies, 7 runs (24 atoms, 100 k-points): from 10 s (bands at 10 k-points) to 30 s (bands at 320 k-points) on 16 vCPUs (AMD EPYC), summing to 2.1 min.", "BoltzTraP2, band interpolation and Boltzmann transport (24 atoms, 7 bands, 585 irreducible k-points): 28 s on 4 vCPUs (AMD EPYC).", "Together these used 36 vCPU-minutes."]}}